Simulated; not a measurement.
{"formula": "Ni3TeO6", "space_group": "R3", "property": "the band gap in LAK, TASK, mTASK or HLE17, semilocal stand-ins for a hybrid", "method": {"name": "a meta-GGA made for gaps, starting from the crystal as relaxed in r²SCAN+U (U = 2.4 eV on Ni)", "program": "VASP 6.6.1", "settings": {"functional": "TASK"}, "run_in": "TASK", "in_general": "Each meta-GGA is self-consistent on the ground state's structure and magnetic order, without spin–orbit coupling. Against measured gaps, our mean signed errors for s–p semiconductors and for insulators over 4.5 eV were: TASK +0.1 and −0.5 eV, mTASK +0.4 and +0.5, LAK −0.2 and −2.4, HLE17 −0.3 and −1.7, and r²SCAN −0.6 and −2.5. All were low for oxides with empty d shells, and TASK averaged −0.7 in oxides and fluorides. VASP gives the levels, and our own scripts find the band edges. Any check in GPAW calls Libxc through a wrapper of our own for LAK and HLE17, and makes some of its PAW files afresh."}, "structure": {"cell": {"a": 5.117, "c": 13.805}, "sites": [["Ni", "3a", 0, 0, 0], ["Ni", "3a", 0, 0, 0.2026], ["Ni", "3a", 0, 0, 0.4933], ["Te", "3a", 0, 0, 0.694], ["O", "9b", 0.0309, 0.6916, 0.7641], ["O", "9b", 0.0406, 0.3706, 0.2694]], "relaxed_in": "r²SCAN+U (U = 2.4 eV on Ni)", "starting_structure": "a measured one from the Crystallography Open Database"}, "values": {"band_gap_in_TASK_in_eV": 2.09, "excess_of_the_least_direct_gap_over_the_band_gap_in_TASK_in_eV": 0.04}, "notes_on_the_results": {"notes": ["Band gap in TASK, by VASP, on the structure and in the magnetic order that r²SCAN+U gave: 2.09 eV, indirect. The least direct gap is 2.13 eV. That is in the zone of the magnetic cell, which is twice as large as the crystal's primitive cell and folds its bands.", "Band gap in r²SCAN+U itself, by our DFT code in the ground state: 2.37 eV, indirect.", "Moments within atomic spheres in TASK: Ni 1.68 μB (r²SCAN+U has 1.69)."]}, "run_times": {"this_calculation": ["VASP, TASK ground state and band-edge search, including its r²SCAN start (20 atoms, 49 k-points, spin-polarised): 17 min on 16 vCPUs (AMD EPYC)."]}}